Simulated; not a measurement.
{"what": "The passage of one Na atom through monolayer h-BN with a single B vacancy, at 6% biaxial tension.", "series": ["Metals through monolayer h-BN with a single B vacancy, at 6% biaxial tension (the metal changes)", "Na through monolayer h-BN with a single B vacancy, under biaxial tension (the strain changes)"], "method": "Plane-wave PAW DFT in our DFT code, with a smooth cutoff about 510 eV, Gaussian smearing of 0.01 eV, a dipole correction and a search for lower electronic states at each minimum and top. Structures, and every value that names no other method, are from r²SCAN+rVV10 on Γ alone, at its own lattice constant. The values of HSE06+rVV10, rev-vdW-DF2, RPBE are single points at those structures, and not their own minima or saddles. HSE06's rVV10 has our DFT code's own fitted damping. RPBE has no dispersion. The periodic cell is neutral, with one guest, and the sheet free-standing, with no substrate, metal film or field. Energies are static, with no zero-point or thermal terms, and with collinear spin and no spin–orbit coupling.", "search": "The learned potential PET-MAD-S 1.6 proposed the structures: it dropped the atom on up to ten spots of each face (or of one, where they're alike) and put it at 16 random places in the sheet, all within 2.3 Å of the defect's middle, and relaxed 5 ways through, of which 1 had its minima relaxed in DFT. The minima and tops given here were then relaxed in r²SCAN+rVV10, with every atom free and the cell fixed, the tops by a climbing elastic band. The atom was also dropped into the widest channel in r²SCAN+rVV10 itself. The path is the lowest over all those hops, which may be joined through copies by symmetry. Hops that looked far lower than the highest weren't climbed. No path was tried on which the atom stays behind in place of one of the sheet's, so a lower route may exist.", "lab_check": "The barriers are unchecked, as we found no measured one for a metal's passage through a known opening. Against related measurements, mostly on supported sheets or bulk crystals, r²SCAN+rVV10 missed two of our marks. Taking a top under the free atom's energy plus 0.3 eV as passable, it gave 4 of 5 reported outcomes (3 of them inferred with DFT's help), but not the only one that was blocked, Au at bilayer silica. For K on graphene it gave a binding 46% (0.46 eV) stronger, and a height just over 7% lower, than those on graphite, against marks of 25% and 7%. It met our marks on 6 bond lengths in graphene's holes (1.2% off on average; 4 are EXAFS fits of N-doped carbon powders) and on adatoms' sites and magnetism (5 of 6 right, but not Co's site).", "known_errors": "The search can miss a lower path or minimum. A second one, with other random starts and twice the effort, moved 5 of 58 random cases' barriers by over 0.1 eV: one down by 0.4 eV (53%), and four up by 8 to 14%. Another learned potential led DFT to a barrier over 0.1 eV lower in 2 of 27 (by 4 to 5%), and to such a deeper minimum in 1 of 28 (by 7% of its binding). Cells about twice as large moved 10 barriers by 0.05 eV on average (1.5% of their mean, but 45% of the smallest), and their binding energies by up to 7%, though the cases that depend most on the k-mesh weren't among them. In 4 cases VASP, on the same structures, differed by up to 0.02 eV in the barrier (at most 8%) and up to 0.13 eV in the binding energy (29% of that one).", "definitions": "A minimum counts if the guest has pulled none of the sheet's atoms from its place and lies within 3.1 Å of the defect's axis, or else only where no other was found. A landing is the lowest such one that an atom dropped from that side relaxed into, which can lie within the sheet, or at which the proposed paths stopped at over 0.5 Å from the middle on that side, if the way from there has the same top. A barrier is the path's top over that landing, so it leaves out the energy to get away again afterwards. The binding energy is the free atom's and the empty sheet's, less that of the deepest minimum that counts, which needn't lie on the path. A height is over the sheet's middle plane, as that lies about the atom. The solid metal is bcc Na.", "empty_sheet": {"cell": "N36B35", "unstrained_lattice_constant_A": 2.499, "faces_are_alike": true, "widest_straight_channel_radius_to_the_nuclei_A": 1.88, "buckling_A": 0.0, "cell_moment_muB": {"r²SCAN+rVV10": 1.0, "HSE06+rVV10": 1.0, "rev-vdW-DF2": 1.0, "RPBE": 1.0}, "highest_filled_and_lowest_empty_level_from_the_upper_vacuum_eV": {"r²SCAN+rVV10": [-6.23, -4.73], "HSE06+rVV10": [-6.78, -4.36]}, "about": "This is the lowest form that was found from starts near the plain cut. One whose atoms have hopped to other sites could be lower.", "largest_move_as_the_opening_relaxed_A": 0.36}, "free_atom_moment_muB": {"r²SCAN+rVV10": 1.0, "HSE06+rVV10": 1.0, "rev-vdW-DF2": 1.0, "RPBE": 1.0}, "outcome": "In r²SCAN+rVV10 the opening holds the atom 3.8 eV more tightly than the perfect sheet does, so getting away costs more than passing.", "energies": {"barrier_from_above_eV": {"r²SCAN+rVV10": 1.53, "HSE06+rVV10": 1.51, "rev-vdW-DF2": 1.57, "RPBE": 1.78}, "binding_energy_eV": {"r²SCAN+rVV10": 3.96, "HSE06+rVV10": 3.77, "rev-vdW-DF2": 4.11, "RPBE": 3.71}, "top_over_the_free_atom_eV": {"r²SCAN+rVV10": -2.42, "HSE06+rVV10": -2.25, "rev-vdW-DF2": -2.54, "RPBE": -1.93}, "deepest_minimum_over_the_solid_metal_eV": {"r²SCAN+rVV10": -2.82}, "top_over_the_solid_metal_eV": {"r²SCAN+rVV10": -1.29}, "deepest_minimum_over_an_adatom_on_the_perfect_sheet_eV": {"r²SCAN+rVV10": -3.81, "HSE06+rVV10": -3.63, "rev-vdW-DF2": -3.95, "RPBE": -3.74}, "top_over_an_adatom_on_the_perfect_sheet_eV": {"r²SCAN+rVV10": -2.28, "HSE06+rVV10": -2.11, "rev-vdW-DF2": -2.38, "RPBE": -1.96}}, "agreement": {"barrier_from_above": "The 4 functionals span 0.27 eV (18% of r²SCAN+rVV10's value), and agree on the sign.", "binding_energy": "The 4 functionals span 0.40 eV (10% of r²SCAN+rVV10's value), and agree on the sign.", "top_over_the_free_atom": "The 4 functionals span 0.61 eV (25% of r²SCAN+rVV10's value), and agree on the sign."}, "rates": {"about": "log₁₀ of the passages a second of an atom at the upper landing, by Arrhenius's law with an assumed, and not calculated, attempt frequency of 10¹³ per second. It leaves out getting away on the far side, and the atom's leaving by easier ways.", "at_100_C": {"r²SCAN+rVV10": -7.7, "HSE06+rVV10": -7.4, "rev-vdW-DF2": -8.2, "RPBE": -11.0, "spread_in_decades": 3.6}, "at_400_C": {"r²SCAN+rVV10": 1.5, "HSE06+rVV10": 1.7, "rev-vdW-DF2": 1.2, "RPBE": -0.3, "spread_in_decades": 2.0}}, "landing_from_above": {"height_A": 1.55, "nearest_neighbours_A": {"N": [2.35, 2.35, 2.35]}, "guest_hirshfeld_moment_muB": 0.01, "guest_bader_charge_e": 0.89, "largest_move_of_a_sheet_atom_A": 0.14, "cell_moment_muB": {"r²SCAN+rVV10": 2.0, "HSE06+rVV10": 2.0, "rev-vdW-DF2": 2.0, "RPBE": 2.0}, "highest_filled_and_lowest_empty_level_from_the_upper_vacuum_eV": {"r²SCAN+rVV10": [-5.5, -4.31], "HSE06+rVV10": [-5.77, -4.03]}}, "top_of_the_path": {"height_A": 0.0, "nearest_neighbours_A": {"N": [2.0, 2.0, 2.0]}, "guest_hirshfeld_moment_muB": 0.07, "guest_bader_charge_e": 0.83, "largest_move_of_a_sheet_atom_A": 0.12, "cell_moment_muB": {"r²SCAN+rVV10": 2.0, "HSE06+rVV10": 2.0, "rev-vdW-DF2": 2.0, "RPBE": 2.0}, "highest_filled_and_lowest_empty_level_from_the_upper_vacuum_eV": {"r²SCAN+rVV10": [-5.86, -4.98], "HSE06+rVV10": [-6.06, -4.75]}, "energy_of_bending_the_sheet_alone_eV": 0.3}, "path": {"about": "From above to below, in r²SCAN+rVV10. Energies count from the landing from above, and the images' include the smearing's entropy.", "steps": [{"minimum_eV": 0.0, "height_A": 1.55, "nearest_neighbours_A": {"N": [2.35, 2.35, 2.35]}}, {"hop": "climbed", "top_eV": 1.53, "images_height_A": [1.55, 0.95, 0.0, -0.65, -1.22, -1.55], "images_eV": [0.0, 0.51, 1.53, 0.95, 0.19, 0.0], "images_cell_moment_muB": [2.0, 2.0, 2.0, 2.0, 2.0, 2.0]}, {"minimum_eV": 0.0, "height_A": -1.55, "nearest_neighbours_A": {"N": [2.35, 2.35, 2.35]}}], "crosses_this_far_from_the_axis_A": 0.0}, "structures": {"about": "Cartesian positions in Å, from r²SCAN+rVV10, of the guest and of 24 of the sheet's atoms about its way.", "cell": [[15.896, 0.0, 0.0], [-7.948, 13.767, 0.0], [0.0, 0.0, 14.0]], "empty": ["N 1.64 -0.95 0.00", "B -1.37 2.37 0.00", "N -0.01 1.89 0.00", "N -1.35 3.90 0.00", "B 1.37 -2.38 0.00", "N 2.70 -3.12 0.00", "B 2.74 0.00 0.00", "N 4.05 -0.78 0.00", "B 1.37 2.37 0.00", "N 2.67 1.54 0.00", "B 0.00 4.64 0.00", "N 1.35 3.89 0.00", "B 4.01 -2.32 0.00", "B 3.99 2.30 0.00", "N -4.04 -0.78 0.00", "B -4.01 -2.32 0.00", "N -2.70 -3.11 0.00", "B -2.73 0.00 0.00", "N -1.63 -0.94 0.00", "B -3.99 2.31 0.00", "N -2.67 1.54 0.00", "B 0.00 -4.61 0.00", "B -1.36 -2.37 0.00", "N 0.00 -3.09 0.00"], "landing_from_above": ["Na 0.01 -0.01 1.59", "N 1.57 -0.91 0.10", "B -1.35 2.36 0.02", "N 0.00 1.82 0.12", "N -1.35 3.89 0.01", "B 1.37 -2.35 0.00", "N 2.70 -3.11 -0.01", "B 2.72 -0.02 0.01", "N 4.04 -0.78 -0.01", "B 1.35 2.36 0.02", "N 2.67 1.54 0.01", "B 0.00 4.63 0.00", "N 1.35 3.89 0.00", "B 4.01 -2.32 -0.02", "B 3.98 2.30 0.00", "N -4.04 -0.78 0.00", "B -4.01 -2.32 -0.01", "N -2.70 -3.11 -0.01", "B -2.72 -0.02 0.02", "N -1.58 -0.91 0.11", "B -3.98 2.30 0.01", "N -2.67 1.54 0.02", "B 0.00 -4.60 -0.01", "B -1.37 -2.35 0.01", "N 0.00 -3.08 0.00"], "top_of_the_path": ["Na 0.00 0.00 0.00", "N 1.73 -1.00 0.00", "B -1.37 2.43 0.00", "N 0.00 2.00 0.00", "N -1.36 3.94 0.00", "B 1.42 -2.40 0.00", "N 2.73 -3.15 0.00", "B 2.79 -0.03 0.00", "N 4.10 -0.79 0.00", "B 1.37 2.43 0.00", "N 2.68 1.55 0.00", "B 0.00 4.67 0.00", "N 1.36 3.94 0.00", "B 4.04 -2.33 0.00", "B 3.99 2.31 0.00", "N -4.10 -0.79 0.00", "B -4.04 -2.33 0.00", "N -2.73 -3.15 0.00", "B -2.79 -0.03 0.00", "N -1.73 -1.00 0.00", "B -3.99 2.31 0.00", "N -2.68 1.55 0.00", "B 0.00 -4.61 0.00", "B -1.42 -2.40 0.00", "N 0.00 -3.09 0.00"]}, "run_times": ["relaxation with r²SCAN+rVV10 in our DFT code (2 atoms): 4 s on 8 vCPUs (AMD EPYC).", "starting structures, relaxed by the learned potential PET-MAD-S 1.6 (71 atoms): 71 s on 4 vCPUs (AMD EPYC).", "r²SCAN+rVV10 relaxations in our DFT code, with searches for lower electronic states, 17 runs (71 to 72 atoms): 109 to 244 s each on 16 vCPUs (AMD EPYC, Intel Xeon).", "a search for resting places and paths, by the learned potential PET-MAD-S 1.6 (72 atoms): 289 s on 8 vCPUs (AMD EPYC).", "r²SCAN+rVV10 climbing elastic band in our DFT code, with a search for lower electronic states at its top (72 atoms): 387 s on 16 vCPUs (AMD EPYC).", "single points in our DFT code, with searches for lower electronic states, by r²SCAN+rVV10, rev-vdW-DF2, RPBE, 4 runs (1 to 72 atoms): 56 to 618 s each on 16 vCPUs (AMD EPYC, Intel Xeon).", "HSE06+rVV10 single point in our DFT code, started from r²SCAN+rVV10's, with searches for lower electronic states, 2 runs (72 atoms): 26 to 34 s each on one H100.", "single points in our DFT code, with searches for lower electronic states, by r²SCAN+rVV10 (71 atoms): 45 s on 16 vCPUs (AMD EPYC).", "HSE06+rVV10 single point in our DFT code, started from r²SCAN+rVV10's, with searches for lower electronic states, 2 runs (1 to 71 atoms): 15 to 25 s each on one H200.", "r²SCAN+rVV10 relaxation of the solid metal in our DFT code (1 atoms): 18 s on 8 vCPUs (AMD EPYC)."]}